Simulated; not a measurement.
{"formula": "GdB6", "space_group": "Pm-3m", "property": "the elastic constants, and the bulk, shear and Young's moduli", "method": {"name": "small strains, starting from the crystal as relaxed in revPBE+D3", "program": "our DFT code", "run_in": "revPBE+D3", "as_run": ["Our DFT code strained the relaxed crystal, in revPBE+D3."], "in_general": "The cell is strained slightly along each independent direction, its atoms are relaxed, and the elastic constants are read from the stresses, in the ground state's own method and magnetic order. The moduli are Hill's means for a dense polycrystal at 0 K. They say how a perfect crystal gives at first, and nothing of when it yields or breaks. Our DFT code, VASP or ABINIT gives the forces and stresses, and our own scripts fit the constants to them. Outside our DFT code they also relax the atoms, and they correct VASP's stress for its cutoff."}, "notes": ["Our DFT code strained the relaxed crystal, in revPBE+D3."], "caution": "Some of these results are doubtful; see the notes after them.", "values": {"bulk_modulus_in_GPa": 176, "shear_modulus_in_GPa": 102, "Young's_modulus_in_GPa": 257}, "structure": {"cell": {"a": 4.07}, "sites": [["Gd", "1a", 0, 0, 0], ["B", "6f", 0.1985, 0.5, 0.5]], "relaxed_in": "revPBE+D3", "starting_structure": "a measured one from the Crystallography Open Database"}, "notes_on_the_results": {"notes": ["Elastic constants in GPa (atoms relaxed under strains of about 2%, averaged over magnetic domains): C₁₁ = 489, C₁₂ = 19.2, C₄₄ = 54.0.", "A polycrystal, by Hill's mean: bulk modulus 176 GPa, shear modulus 102 GPa, Young's modulus 257 GPa, Poisson's ratio 0.26. The crystal is so anisotropic that the mean is only a rough guide, since Reuss's and Voigt's bounds put the shear modulus between 78.0 and 126 GPa."]}, "run_times": {"this_calculation": ["Our DFT code, revPBE+D3 relaxation in a fixed cell for the elastic constants, 5 runs (14 atoms, 2,448 k-points, spin-polarised): from 66 s (3 steps) to 2.4 min (5 steps) on 16 vCPUs, summing to 9.3 min."]}}